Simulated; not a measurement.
{"formula": "CaGa2Sb2", "space_group": "P6_3/mmc", "property": "relaxed structure and formation energy", "method": {"name": "r²SCAN+rVV10", "program": "dft"}, "notes": ["A learned potential took the relaxation's first steps, and DFT finished it. No distortion of lower symmetry was looked for, except any that an order of spins or orbitals brings, so the crystal may be unstable against one.", "The values with spin–orbit coupling rest on a further run, with no atom moved. All the others leave it out.", "The hull is built from a list of measured and predicted phases of these elements, in the same method. Most of those were relaxed by a learned potential and then loosely by DFT, which in a few left the potential's cell as it was.", "The states at the Fermi level are averaged over about 0.1 eV.", "The formation energy is relative to fcc Ca, α-Ga and rhombohedral Sb."], "structure": {"cell": {"a": 4.265, "c": 17.459}, "sites": [["Ca", "2a", 0, 0, 0], ["Ga", "4f", "1/3", "2/3", 0.18], ["Sb", "4f", "1/3", "2/3", 0.6178]], "relaxed_in": "r²SCAN+rVV10", "before_relaxation": {"source": "a guess, made by putting other elements into another crystal's structure, and relaxing or resizing it with learned potentials", "space_group": "P6_3/mmc", "cell": {"a": 4.292, "c": 17.591}, "sites": [["Ca", "2a", 0, 0, 0], ["Ga", "4f", "1/3", "2/3", 0.18], ["Sb", "4f", "1/3", "2/3", 0.6183]]}}, "values": {"formation_energy_eV_per_atom": -0.544, "energy_above_hull_meV_per_atom": 13, "cohesive_energy_eV_per_atom": 3.32, "band_gap_eV": 0.0, "states_at_fermi_level_per_eV_per_atom": 0.03, "unenhanced_sommerfeld_coefficient_mJ_per_K2_per_mol_of_atoms": 0.08, "density_g_per_cm3": 5.11, "volume_Å3_per_atom": 27.51, "magnetic_order": "none", "formation_energy_with_spin_orbit_eV_per_atom": -0.543, "band_gap_with_spin_orbit_eV": 0.0, "states_at_fermi_level_with_spin_orbit_per_eV_per_atom": 0.04, "dimensions_of_bonding": 3, "is_polar": false, "nearest_neighbours_Å": {"Ga–Ga": 2.44, "Ga–Sb": 2.69, "Ca–Sb": 3.21}, "neighbours": {"Ca": "6 Sb at 3.21 Å [octahedron, angles 83 to 97°]", "Ga": "1 Ga at 2.44 Å and 3 Sb at 2.69 Å", "Sb": "3 Ga at 2.69 Å and 3 Ca at 3.21 Å"}, "shortest_distances_of_other_pairs_Å": {"Ca–Ga": 3.99}, "lowest_mixture_of_other_formulas": [{"formula": "CaGaSb", "space_group": "Cmcm", "share_of_atoms": 0.6, "formation_energy_eV_per_atom": -0.79, "structure_is_from": "Alexandria"}, {"formula": "GaSb", "space_group": "F-43m", "share_of_atoms": 0.4, "formation_energy_eV_per_atom": -0.206, "structure_is_from": "the Materials Project"}], "energy_above_that_mixture_meV_per_atom": 13}, "notes_on_the_results": {"notes": ["Another structure of this formula, one built by analogy with a form of CaGa₂As₂, in space group R-3m, is level with the crystal, and has nearly the same volume.", "The relaxed crystal is itself among the listed phases, one built by analogy with a form of CaGa₂P₂.", "No moments survive from a start with parallel spins.", "It has no gap, as the valence and conduction bands overlap, by at least 0.40 eV.", "With spin–orbit coupling it has no gap, as the valence and conduction bands overlap by at least 0.45 eV. Without it there is none, as they overlap by at least 0.40 eV. The two overlaps come from different k-points, so a change in them needn't all be the coupling's."], "on_the_method": {"known_error": "On compounds with a large volume per atom in our tests, it missed measured formation enthalpies by 0.06 eV per atom and volumes by 1.7% on average. Its competing phases and elements may have used any of our builds. Put on one zero, their energies agreed within 0.13 meV per atom in nine of ten, but about one magnetic run in fifty ended in another state."}}, "run_times": {"relaxation_and_ground_state": ["The learned potential PET-MAD, first guess at the structure, which DFT may not use (10 atoms): 13 s on 4 vCPUs (Intel Xeon).", "r²SCAN+rVV10 single point, 4 runs (10 atoms): from 13 s (54 k-points, spin-polarised) to 45 s (128 k-points, spin-polarised, light settings) on 4 vCPUs, summing to 1.8 min.", "r²SCAN+rVV10 relaxation (10 atoms, 243 k-points, 5 steps): 9 s on 16 vCPUs (AMD EPYC).", "r²SCAN+rVV10 single point with band energies, 2 runs (10 atoms, 243 k-points): 11 s (bands at 244 k-points) and 14 s (bands at 96 k-points) on 16 vCPUs (AMD EPYC).", "r²SCAN+rVV10 single point with band energies (10 atoms, 243 k-points, bands at 8 k-points): 38 s on 4 vCPUs (Intel Xeon).", "r²SCAN+rVV10 single point with density of states (10 atoms, 98 k-points, 784-point k-mesh for the density of states): 10 s on 16 vCPUs (AMD EPYC).", "r²SCAN+rVV10+SOC single point with density of states (10 atoms, 98 k-points, 784-point k-mesh for the density of states): 24 s on 16 vCPUs (AMD EPYC).", "r²SCAN+rVV10+SOC single point with band energies (10 atoms, 98 k-points, bands at 9 k-points): 7 s on 16 vCPUs (AMD EPYC).", "Together these used 30 vCPU-minutes."]}}